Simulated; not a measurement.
{"formula": "CeRhAs", "space_group": "Pnma", "property": "the elastic constants, and the bulk, shear and Young's moduli", "method": {"name": "small strains, starting from the crystal as relaxed in r²SCAN", "program": "our DFT code", "run_in": "r²SCAN", "as_run": ["Our DFT code strained the relaxed crystal, in r²SCAN."], "by_quantity": ["bulk modulus: r²SCAN, Hill's mean"], "in_general": "The cell is strained slightly along each independent direction, its atoms are relaxed, and the elastic constants are read from the stresses, in the ground state's own method and magnetic order. The moduli are Hill's means for a dense polycrystal at 0 K. They say how a perfect crystal gives at first, and nothing of when it yields or breaks. Our DFT code, VASP or ABINIT gives the forces and stresses, and our own scripts fit the constants to them. Outside our DFT code they also relax the atoms, and they correct VASP's stress for its cutoff.", "caveats": ["A shear can turn the partly filled f orbitals, and so soften the crystal far more here than it really does, or even make it seem unstable."]}, "notes": ["Our DFT code strained the relaxed crystal, in r²SCAN.", "A shear can turn the partly filled f orbitals, and so soften the crystal far more here than it really does, or even make it seem unstable."], "structure": {"cell": {"a": 7.688, "b": 4.431, "c": 7.137}, "sites": [["Ce", "4c", -0.0091, 0.25, 0.2314], ["Rh", "4c", 0.2551, 0.25, 0.557], ["As", "4c", 0.2792, 0.25, 0.9053]], "relaxed_in": "r²SCAN", "starting_structure": "a measured one from the Crystallography Open Database"}, "values": {"bulk_modulus_in_GPa": 105, "shear_modulus_in_GPa": 32, "Young's_modulus_in_GPa": 87}, "notes_on_the_results": {"notes": ["Elastic constants in GPa (atoms relaxed under strains of about 1%, x along a and y in the plane of a and b, averaged over magnetic domains): C₁₁ = 113, C₁₂ = 55.1, C₁₃ = 72.7, C₂₂ = 171, C₂₃ = 150, C₃₃ = 210, C₄₄ = 28.3, C₅₅ = 31.6, C₆₆ = 38.1.", "A polycrystal, by Hill's mean: bulk modulus 105 GPa, shear modulus 31.9 GPa, Young's modulus 86.8 GPa, Poisson's ratio 0.36."]}, "run_times": {"this_calculation": ["Our DFT code, r²SCAN relaxation in a fixed cell for the elastic constants, 9 runs (24 atoms, 6×6×6 k-mesh, spin-polarised): from 9.3 min (6 steps) to 36 min (5 steps) on 16 vCPUs, summing to 2.4 h.", "Our DFT code, r²SCAN single point for the elastic constants (24 atoms, 6×6×6 k-mesh, spin-polarised): 3.7 min on 16 vCPUs (AMD EPYC).", "Together these used 40 vCPU-hours."]}}